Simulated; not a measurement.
{"formula": "Y3Mg3IrPd2", "space_group": "P-62m", "property": "optical response and colour of a metal", "method": {"name": "r²SCAN", "program": "dft", "known_error": "In our tests on 21 metals, its reflectance near 633 nm missed the measured one by 4 percentage points in the median, but by 19 to 28 in copper, TiN and AuAl₂, and in an earlier test by 38 in VN."}, "notes": ["The spectrum is that of independent particles, without local fields or spin–orbit coupling. The free electrons' damping isn't calculated, but taken as 0.1 eV. The transitions between bands are smeared by 0.1 eV, and their lifetimes, which would smooth peaks and dips, are left out.", "A reflectance is a flat surface's at normal incidence, and the colour is that of its mirror reflection in daylight. They and ε are means over polarisations. The film is free-standing and has that mean ε, and the sunlight is AM1.5G. The sphere is far smaller than the wavelength, and a value for a range is a mean over photon energy. The dip is the lowest clear local minimum from 390 to 750 nm, and its place is only rough.", "The lowest plasmon is taken as the first energy at which ε₁ rises through zero with an ε₂ under 2, or under 5 if that zero is sharp. The strongest peak of energy loss can lie far higher. Over 8 eV ε₁ often grazes zero, so the plasmon can be many eV wide, and another zero could have counted. Its energy hasn't been tested against measurement."], "values": {"unscreened_plasma_energy_of_free_electrons_eV": 3.11, "least_unscreened_plasma_energy_over_polarisations_eV": 2.63, "polarisation_of_plasmon_and_onset": "along c", "lowest_plasmon_eV": 11.46, "interband_onset_eV": null, "reflectance_percent": {"450 nm": 44, "550 nm": 54, "633 nm": 64, "650 nm": 64}, "permittivity_at_633_nm": {"ε1": -9.5, "ε2": 15}, "dip_in_reflectance": {"wavelength_nm": 480, "reflectance_percent": 43}, "interband_ε2": {"0.5 eV": 76, "0.75 eV": 47, "1 eV": 40, "1.25 eV": 30, "1.5 eV": 21, "2 eV": 14, "3 eV": 11, "5 eV": 5.2}, "plasmonic_quality_−ε1/ε2_at_633_nm": 0.62, "colour_CIELAB": {"L*": 79, "a*": 8, "b*": 11, "C*": 13}, "sunlight_absorbed_by_an_opaque_piece_percent": 39, "daylight_through_a_10_nm_film_percent": 38, "width_of_hyperbolic_range_eV": 0.0, "absorption_of_a_small_sphere_in_water_um2_per_um3": {"400 to 700 nm": 22, "700 to 1350 nm": 5.4}, "mean_interband_ε2_from_800_to_2500_nm": 39}, "structure": {"cell": {"a": 7.324, "c": 4.136}, "sites": [["Y", "3f", 0.4032, 0, 0], ["Mg", "3g", 0.7597, 0, 0.5], ["Ir", "1a", 0, 0, 0], ["Pd", "2d", "1/3", "2/3", 0.5]], "relaxed_in": "r²SCAN", "starting_structure": "a calculated one from the Open Quantum Materials Database"}, "ground_state": {"method": "r²SCAN", "program": "dft", "energy_above_hull_meV_per_atom": 10, "magnetic_order": "none"}, "notes_on_the_results": {"notes": ["The free electrons' plasma energy is 3.11 eV (2.6 across c and 3.9 along c). The plasmon is given for light polarised along c, where the crystal conducts best. With the transitions between bands, the lowest plasmon lies at 11.46 eV, where that polarisation's ε₁ rises through zero and ε₂, with the free electrons' part, is 1.0.", "Up to 8 eV, the mean ε₂ of the transitions between bands has a local peak of 12 at 2.9 eV. For light polarised along c, the ε₂ of the transitions between bands is already over 1 at 0.3 eV, the lowest energy that is looked at, so no onset is given. A clear window, in which it stays under 1 just above the plasmon, is looked for only where the plasmon lies under 5 eV.", "At 633 nm, depending on the polarisation, it reflects 63% across c and 67% along c, a contrast of 4 points.", "Between 0.5 and 5 eV, a small sphere of it in water absorbs with its most prominent peak at 2.31 eV, where its cross-section for each volume is 29 μm² per μm³ and ε is −2.6 + 8.0i for the polarisation that absorbs most. By 5 eV that cross-section has risen further, to 103. The sphere's plasmon needs ε₁ near −3.5 and a small ε₂.", "From 2.48 eV to 2.79 eV, ε₁ is negative for one polarisation and positive for another. But to count as hyperbolic it has to be larger in size than ε₂ in both, and no such range is 0.05 eV wide. Within that stretch it comes nearest at 2.64 eV, where ε is 1.0 + 11i across c and −1.8 + 9.8i along c."]}, "run_times": {"this_property": ["r²SCAN single point with independent-particle optics (9 atoms, 396 k-points, 145 bands, k·p interpolation between the k-points): 89 s on 4 vCPUs (AMD EPYC)."]}}